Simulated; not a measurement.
{"formula": "ZnFeVO4", "space_group": "C2/m", "property": "refractive index and optical absorption", "method": {"name": "r²SCAN+U by independent particles, moved to HSE06's gap, without excitons, local fields, phonons or spin–orbit coupling", "program": "dft", "known_error": "We have no test on magnets, and in our tests on 54 other crystals with direct gaps over 1.2 eV, it missed the refractive index measured below the gap by 3% on average."}, "notes": ["HSE06 can hold up moments and open a false gap in a compound that is really a metal, as many with one d electron or a mixed valence are.", "The onsets share the error of HSE06's gap. In our tests on 44 magnetic insulators of 3d metals, HSE06 missed the measured gap, mostly an edge of absorption, by 0.7 eV on average, and was usually too wide.", "Coordinates of k are in the reciprocal axes of the conventional cell.", "The remaining notes are on the crystal's structure and ground state.", "In our tests on oxides, the gap in r²SCAN with a U missed measured ones by 0.5 eV on average, and was about as often too wide as too narrow.", "r²SCAN+U can choose the wrong magnetic order, or give one to a crystal that really has none.", "With a U, an order of the d orbitals can distort a crystal far more than it really does."], "caution": "Some of these results are doubtful; see the notes after them.", "values": {"refractive_index_at_long_wavelengths": 2.26, "electronic_permittivity": 5.1, "refractive_index_at_589_nm": 2.65, "refractive_index_at_589_nm_by_polarisation": {"along b": 2.48, "at 14° from a": 2.66, "at 21° from c": 2.83}, "birefringence_at_long_wavelengths": 0.12, "birefringence_at_589_nm": 0.352, "abbe_number": null, "onset_of_direct_absorption_at_1_per_μm_eV": 1.85, "onset_above_band_gap_eV": 0.09, "onset_of_direct_absorption_at_10_per_μm_eV": 2.4, "direct_absorption_at_589_nm_per_μm": 6.7, "efficiency_of_an_ideal_solar_cell_0.5_μm_thick_by_direct_absorption_percent": 24.2}, "structure": {"cell": {"a": 10.316, "b": 5.957, "c": 5.931, "beta": 124.89}, "sites": [["Zn", "4i", 0.3743, 0, 0.6227], ["Fe", "4e", 0.25, 0.25, 0], ["V", "2a", 0, 0, 0], ["V", "2c", 0, 0, 0.5], ["O", "4i", 0.2354, 0, 0.7512], ["O", "4i", 0.2422, 0, 0.2208], ["O", "8j", 0.0087, 0.2289, 0.7627]], "relaxed_in": "r²SCAN+U (U = 2.5 eV on Fe and 1 eV on V)", "starting_structure": "a calculated one from the Alexandria database"}, "ground_state": {"method": "r²SCAN+U", "program": "dft", "energy_above_hull_meV_per_atom": 0, "magnetic_order": "ferrimagnetic"}, "notes_on_the_results": {"notes": ["Every transition is moved up by 1.06 eV, which makes the least direct gap 1.83 eV, as in HSE06. The band gap in HSE06 is 1.77 eV, and without phonons nothing is absorbed between the two.", "The transition across r²SCAN+U's least direct gap, at the zone-boundary point k = (1, 0, −0.5), is weak: its Kane energy 2|p|²/m is 0.17 eV, as a mean over polarisations. No transition at that point up to 3.0 eV higher has a mean Kane energy of 1 eV.", "Some polarisation reaches 1 per μm at 1.83 eV, and at 2.12 eV all of them do, a spread of 0.29 eV. The first polarisation lies at 19° from c and the last along b, 90° apart.", "Up to 9 eV, the mean ε₂, smoothed, has peaks of 3.5 at 2.6 eV and 5.4 at 8.4 eV.", "Light of 589 nm lies above the direct gap, so the index there is the real part of a complex one, which we haven't tested and which can change fast with the wavelength. The mean index rises by 0.0166 from 656 to 486 nm, for an Abbe number of 99.5, which doesn't count, since the crystal absorbs at or near those wavelengths.", "Sunlight (AM1.5G) offers 20.6 mA/cm² above the band gap of 1.77 eV, of which a film 500 nm thick on a mirror, with no reflection at its front, absorbs 18.0 by direct transitions. With only the radiative loss of a perfect absorber with that gap, a film's efficiency would be 24.2%. That is as uncertain as the absorption near the edge.", "The shift exceeds the gap that it corrects, so the strength of the absorption near the edge is uncertain. Where that absorption is strong, the index is uncertain too, even at long wavelengths. In a magnet one shift for all transitions is crude, and those within an ion's own shell, which colour many such crystals, are missing.", "The remaining notes are on the crystal's structure and ground state.", "The crystal's structure is within 0.1 Å of space group Imma.", "The crystal's relaxation began in space group Imma with 14 atoms in the primitive cell, and didn't keep that symmetry."]}, "run_times": {"this_property": ["HSE06 single point with band energies (14 atoms, 48 k-points, bands at 3 k-points, spin-polarised): 40 s on 16 vCPUs (AMD EPYC).", "r²SCAN+U single point with independent-particle optics, 2 runs (14 atoms, 294 k-points, spin-polarised): 41 s (1 k-point for the optics, 38 empty bands) and 9.6 min (56 empty bands) on 16 vCPUs (AMD EPYC).", "Together these used 2.9 vCPU-hours."]}}